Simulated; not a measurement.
{"formula": "LaMgPd2Zn2", "space_group": "P-3m1", "property": "optical response and colour of a metal", "method": {"name": "r²SCAN", "program": "dft", "known_error": "In our tests on 21 metals, its reflectance near 633 nm missed the measured one by 4 percentage points in the median, but by 19 to 28 in copper, TiN and AuAl₂, and in an earlier test by 38 in VN."}, "notes": ["The spectrum is that of independent particles, without local fields or spin–orbit coupling. The free electrons' damping isn't calculated, but taken as 0.1 eV. The transitions between bands are smeared by 0.1 eV, and their lifetimes, which would smooth peaks and dips, are left out.", "A reflectance is a flat surface's at normal incidence, and the colour is that of its mirror reflection in daylight. They and ε are means over polarisations. The film is free-standing and has that mean ε, and the sunlight is AM1.5G. The sphere is far smaller than the wavelength, and a value for a range is a mean over photon energy.", "r²SCAN misplaces the f levels of La, so the transitions from or to them are unreliable.", "The lowest plasmon is taken as the first energy at which ε₁ rises through zero with an ε₂ under 2, or under 5 if that zero is sharp. The strongest peak of energy loss can lie far higher. Over 8 eV ε₁ often grazes zero, so the plasmon can be many eV wide, and another zero could have counted. Its energy hasn't been tested against measurement."], "structure": {"cell": {"a": 4.427, "c": 6.862}, "sites": [["La", "1a", 0, 0, 0], ["Mg", "1b", 0, 0, 0.5], ["Pd", "2d", "1/3", "2/3", 0.301], ["Zn", "2d", "1/3", "2/3", 0.6876]], "relaxed_in": "r²SCAN", "starting_structure": "a calculated one from the Alexandria database"}, "values": {"unscreened_plasma_energy_of_free_electrons_eV": 4.71, "least_unscreened_plasma_energy_over_polarisations_eV": 3.58, "polarisation_of_plasmon_and_onset": "across c", "lowest_plasmon_eV": 11.29, "interband_onset_eV": null, "reflectance_percent": {"450 nm": 44, "550 nm": 59, "633 nm": 69, "650 nm": 71}, "permittivity_at_633_nm": {"ε1": -9.2, "ε2": 11}, "interband_ε2": {"0.5 eV": 64, "0.75 eV": 50, "1 eV": 43, "1.25 eV": 28, "1.5 eV": 26, "2 eV": 11, "3 eV": 8.5, "5 eV": 5.1}, "plasmonic_quality_−ε1/ε2_at_633_nm": 0.82, "colour_CIELAB": {"L*": 81, "a*": 3, "b*": 14, "C*": 15}, "sunlight_absorbed_by_an_opaque_piece_percent": 34, "daylight_through_a_10_nm_film_percent": 37, "width_of_hyperbolic_range_eV": 0.0, "absorption_of_a_small_sphere_in_water_um2_per_um3": {"400 to 700 nm": 25, "700 to 1350 nm": 3.8}, "mean_interband_ε2_from_800_to_2500_nm": 40}, "ground_state": {"method": "r²SCAN", "program": "dft", "energy_above_hull_meV_per_atom": 23, "magnetic_order": "none"}, "notes_on_the_results": {"notes": ["The free electrons' plasma energy is 4.71 eV (5.2 across c and 3.6 along c). The plasmon is given for light polarised across c, where the crystal conducts best. That polarisation's ε₁ first rises through zero at 2.77 eV, but with an ε₂ of 7.3 that is too damped to count as a plasmon. The lowest zero that is sharp, or has little loss, is the plasmon at 11.29 eV.", "For light polarised across c, the ε₂ of the transitions between bands is already over 1 at 0.3 eV, the lowest energy that is looked at, so no onset is given. A clear window, in which it stays under 1 just above the plasmon, is looked for only where the plasmon lies under 5 eV.", "At 633 nm, by axis, ε is −10 + 7.2i across c and −7.3 + 20i along c. Depending on the polarisation, it reflects 73% across c and 62% along c, a contrast of 11 points.", "The absorption of a small sphere of it in water has no strong, clear peak between 0.5 and 5 eV, but rises to 92 μm² per μm³ by 5 eV. The sphere's plasmon needs ε₁ near −3.5 and a small ε₂.", "From 2.78 eV to 3.35 eV, ε₁ is negative for one polarisation and positive for another, and that is the widest of several such stretches. But to count as hyperbolic it has to be larger in size than ε₂ in both, and no such range is 0.05 eV wide. Within that stretch it comes nearest at 3.04 eV, where ε is 1.3 + 8.7i across c and −6.7 + 8.6i along c."]}, "run_times": {"this_property": ["r²SCAN single point with independent-particle optics (6 atoms, 700 k-points, 99 bands, k·p interpolation between the k-points): 59 s on 4 vCPUs (AMD EPYC)."]}}